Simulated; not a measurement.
{"formula": "Hg(BF4)Cl", "space_group": "C2/m", "property": "effective masses", "method": {"name": "r²SCAN+rVV10 without spin–orbit coupling or phonons, as the bare bands' conductivity masses, averaged over each edge's carriers at 300 K", "program": "The DFT code and BoltzTraP2 26.3.1", "known_error": "In our tests against HSE06 with spin–orbit coupling, r²SCAN's mean masses were 8% off for the electrons of 12 semiconductors and 13% off for the holes of nine, which were mostly too light."}, "notes": ["A carrier's mass is the harmonic mean over directions.", "The distance to the next band is the least at one k-point, among the states within 0.1 eV of the edge.", "Values are capped at 50 mₑ. A heavier mass is only rough, and the interpolation's noise can make it far too light.", "Coordinates of k are in the reciprocal axes of the conventional cell.", "The remaining notes are on the crystal's structure and ground state.", "The gap of a halide in r²SCAN+rVV10 is typically 25 to 35% too narrow, by our tests."], "caution": "The crystal's structure or ground state is in some doubt; see the notes after the results.", "values": {"electron_mass_mₑ": 0.81, "electron_masses_by_direction_mₑ": {"at 3° from c": 0.63, "at 3° from the normal to the bc plane": 0.9, "along b": 0.99}, "electron_mass_within_layers_mₑ": 0.79, "electron_density_of_states_mass_mₑ": 0.8, "effective_density_of_conduction_states_at_300_K_per_cm3": 1.8e+19, "conduction_bottom_at": "Γ", "distance_to_the_next_conduction_band_eV": 0.92, "hole_mass_mₑ": 2.2, "hole_masses_by_direction_mₑ": {"along b": 0.8, "along a": 8.2, "normal to the ab plane": "over 50"}, "hole_mass_within_layers_mₑ": 1.6, "hole_density_of_states_mass_mₑ": 5.4, "effective_density_of_valence_states_at_300_K_per_cm3": 3.2e+20, "valence_top_at": "zone-boundary point k = (1, 0, −1)", "distance_to_the_next_valence_band_eV": 0.18}, "structure": {"cell": {"a": 8.141, "b": 6.999, "c": 9.33, "beta": 122.33}, "sites": [["Hg", "4i", 0.1747, 0, 0.2185], ["B", "4i", 0.2749, 0, 0.6051], ["Cl", "4i", 0.219, 0, 0.9872], ["F", "4i", 0.1199, 0, 0.4281], ["F", "4i", 0.5522, 0, 0.3904], ["F", "8j", 0.2441, 0.3371, 0.32]], "relaxed_in": "r²SCAN+rVV10", "starting_structure": "a calculated one from the Alexandria database"}, "ground_state": {"method": "r²SCAN+rVV10", "program": "dft", "energy_above_hull_meV_per_atom": 7, "magnetic_order": "none"}, "notes_on_the_results": {"notes": ["Holes, whose edge lies at the zone-boundary point k = (1, 0, −1): 0.80 mₑ along b, 8.15 along a and 3200 normal to the ab plane, with a harmonic mean of 2.19. Within the layers the mass runs from 0.80 mₑ along b to 500 at 7° from the normal to the ab plane, with a harmonic mean of 1.61, or 1.58 with the heavier counted as 50. Their density-of-states mass, with all bands and valleys, is 5.42 mₑ. At the edge's own wavevector, the next band lies 0.25 eV lower. Among the states within 0.1 eV of the edge, that vertical distance falls to about 0.18 eV.", "The remaining notes are on the crystal's structure and ground state.", "The crystal's relaxation moved far from the starting structure."]}, "run_times": {"this_property": ["r²SCAN+rVV10 single point with band energies, 5 runs (14 atoms, 48 k-points): from 8 s (bands at 74 k-points) to 16 s (bands at 293 k-points) on 16 vCPUs (Intel Xeon), summing to 63 s.", "r²SCAN+rVV10 single point with band energies (14 atoms, 48 k-points, bands at 1 k-point): 9 s on 4 vCPUs (Intel Xeon).", "BoltzTraP2, band interpolation and Boltzmann transport (14 atoms, 3 bands, 581 irreducible k-points): 7 s on 4 vCPUs (AMD EPYC).", "Together these used 18 vCPU-minutes."]}}